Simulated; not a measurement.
{"formula": "Ba4Zr3O10", "space_group": "I4/mmm", "property": "point defect", "of": {"defect": "interstitial Zr"}, "method": {"name": "HSE06 supercell at one k-point, with the atoms held where r²SCAN left them after a search in PBEsol, and corrected for its size", "program": "VASP 6.6.1, with our DFT code for the band gap and the permittivities, and pydefect 0.10.1 for the correction", "known_error": "This sort of defect wasn't checked systematically, but donors' levels deeper than 0.1 eV were 0.3 eV from measured ones on average, and anion vacancies' 0.5 eV."}, "notes": ["Charges from +4 to −2 were calculated, in a supercell of 85 atoms whose images lie 9.4 Å apart. There, at one mean-value k-point, away from Γ, VASP relaxed 23 defect structures with PBEsol, and then, with r²SCAN, the best at each charge that the defect held. A relaxation stops, often at its first step in the second functional, once it is predicted to gain under 4 meV more in the first or 8 meV in the second, and that gain is counted. One that runs out of steps may have up to 50 meV left. The size correction (after Kumagai and Oba) uses a static permittivity of 28 to 47 by axis.", "Where Zr has a partly filled d or f shell, its levels are less sure, since its structures and spins come from semilocal functionals, and a hybrid too can misplace such a shell.", "Each charge's spin was chosen at a k-point that splits degenerate levels, and in PBEsol unless another came close there, so a higher one may be the true one. Only its likeliest places were calculated, so a lower one may have been missed. Only the nearest neighbours are listed, so longer bonds may be left out.", "The remaining notes are on the crystal's structure and ground state.", "The gap in r²SCAN is typically 20 to 30% too narrow, by our tests."], "caution": "Some of these results are doubtful; see the notes after them.", "values": {"host_band_gap_eV": 4.69, "stable_charges": null, "transition_levels": [{"charges": "+4/-1", "above_valence_band_eV": null, "below_conduction_band_eV": null}]}, "structure": {"cell": {"a": 4.204, "c": 30.258}, "sites": [["Ba", "4e", 0, 0, 0.2963], ["Ba", "4e", 0, 0, 0.4311], ["Zr", "2a", 0, 0, 0], ["Zr", "4e", 0, 0, 0.1399], ["O", "4c", 0, 0.5, 0], ["O", "4e", 0, 0, 0.0695], ["O", "4e", 0, 0, 0.2089], ["O", "8g", 0, 0.5, 0.139]], "relaxed_in": "r²SCAN", "starting_structure": "a calculated one from the Alexandria database"}, "ground_state": {"method": "r²SCAN", "program": "our DFT code", "energy_above_hull_meV_per_atom": 0, "magnetic_order": "none"}, "notes_on_the_results": {"notes": ["VASP then ran HSE06 on seven of the defect's structures and on the perfect cell, with the atoms held. Those are the states that were stable in r²SCAN or might become so, with any other spin that lay lowest in PBEsol but that neither of the two could hold, and the hybrid hasn't tested any other charge. The valence-band top is the perfect cell's highest level, moved by r²SCAN's step from its k-point to the true top, and the gap of 4.7 eV is HSE06's by our DFT code.", "As the Fermi level rises through the gap, the defect's charge seems to go from +4 to −1. (+4/−1) isn't settled: at a charge of +3, the study in r²SCAN, with self-interaction taken out, traps its electron, and the hybrid binds it less than that study does, and by under 0.6 eV if at all, on a structure from that study. The charge of −1 may not be stable at all, since the state at a charge of +2 may lie lower.", "Counting from the valence-band top, the study from r²SCAN's energies, in the same gap, has (+4/+3) at 4.14 eV; (+3/−1) unsettled at 4.46 eV. That study's energy at a charge of +3 isn't plain r²SCAN's, whose self-interaction tends to spread a carrier. The trapped electron's energy is taken from its orbital, as calculated in the same structure without that carrier. Not all of that study's levels are settled.", "At a charge of +4, it has 4 O at 1.98 Å. At a charge of −1, with three unpaired electrons and 60% of the atoms' spin on one Zr, it has 4 O at 2.29 Å and 1 Ba at 2.78 Å.", "With self-interaction taken out, the study in r²SCAN traps an electron 0.54 eV from the conduction-band bottom, at a charge of +3. Methods can differ by half an eV or more on such a carrier, even on one structure.", "These further numbers aren't settled. A state at a charge of +3 isn't counted, since a carrier is bound less than in r²SCAN with its self-interaction taken out. If it is counted, then by HSE06's own states, at +4, +3, +2, +1, 0, −1 and −2, (+4/−1) lies 0.26 eV below the conduction-band bottom, the metastable (+4/+3) lies 0.16 eV below the conduction-band bottom and (+3/+2) lies 0.12 eV inside the conduction band.", "HSE06 often makes so wide a gap too narrow, by a few tenths of an eV or, in the widest, by over 2 eV, so levels may lie further from one edge or both than is given, and one just inside the true gap may be missed."]}, "run_times": {"this_property": ["Our DFT code, r²SCAN single point (17 atoms, 49 k-points): 16 s on 4 vCPUs (Intel Xeon Platinum 8124M).", "Our DFT code, HSE06 single point with band energies (17 atoms, 25 k-points, bands at 3 k-points): 31 s on 16 vCPUs (AMD EPYC).", "Our DFT code, r²SCAN single point with band energies (17 atoms, 81 k-points, bands at 4 k-points): 5 s on 16 vCPUs (AMD EPYC).", "Our DFT code, r²SCAN DFPT Γ-point phonons, permittivity and Born charges with their ground state (17 atoms, 49 k-points, further k-points of its own for the field's response): 30 s on 16 vCPUs (AMD EPYC).", "pydefect, finite-size charge corrections, 35 runs: 2 to 7 s each on 4 vCPUs, summing to 99 s.", "Its runs, timed or not, include those on the perfect crystal, and the semilocal search for the defect's structures."]}}